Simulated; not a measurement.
{"series": "The Co adatom on Co (fcc)", "what_changes": "the face", "about": "These values are gathered from the members' own records, and the series may have further members that aren't given here. A pair of members is compared in the methods that have both. The methods disagree on it if two put it in opposite orders, each by more than any stated margin, and it's otherwise too close to tell if one is within that margin. Signs are counted likewise. A percentage is null where the mean size is within the margin. Agreement between methods doesn't show that they're right.", "quantities": [{"quantity": "its migration barrier in the easiest direction, in eV", "methods_and_checks": ["Plane-wave DFT, on the structures of each member's meta-GGA, which began from a learned potential's search. PBEsol and RPBE are single points. A migration barrier is the highest saddle of the lowest route found on which the defect advances without end, over the lowest form that has the same atoms, which needn't lie on that route. The faces are bare and relaxed, and are ideal cuts unless a note says otherwise. A plane's energy here is the mean of an ideal cut's two sides, so a single face of another plane can be lower. This method missed its lab check. The main method differed from 11 measured barriers of a metal's own adatom, on faces of Al, Cu, Ir, Rh and W, by 22% on average (9 too high), and gave no value for 1 more. Our limit for passing is 20%. Vacancies, formation energies and compounds' faces are unchecked."], "members": [{"member": "(100)"}, {"member": "(110)"}, {"member": "(111)"}, {"member": "(210)"}, {"member": "(311)"}, {"member": "(331)"}]}, {"quantity": "its activation energy in the easiest direction, with its effective formation from the bulk at the exact composition, in eV", "methods_and_checks": ["Plane-wave DFT, on the structures of each member's meta-GGA, which began from a learned potential's search. PBEsol and RPBE are single points. A migration barrier is the highest saddle of the lowest route found on which the defect advances without end, over the lowest form that has the same atoms, which needn't lie on that route. The faces are bare and relaxed, and are ideal cuts unless a note says otherwise. A plane's energy here is the mean of an ideal cut's two sides, so a single face of another plane can be lower. This method missed its lab check. The main method differed from 11 measured barriers of a metal's own adatom, on faces of Al, Cu, Ir, Rh and W, by 22% on average (9 too high), and gave no value for 1 more. Our limit for passing is 20%. Vacancies, formation energies and compounds' faces are unchecked."], "members": [{"member": "(100)"}, {"member": "(110)"}, {"member": "(111)"}, {"member": "(311)"}, {"member": "(331)"}]}]}